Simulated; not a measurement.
{"formula": "HfPSe", "space_group": "P4/nmm", "property": "plasma frequency and Fermi velocity", "method": {"name": "r²SCAN+rVV10", "program": "The DFT code and BoltzTraP2 26.3.1", "known_error": "In our tests on 28 metals, its plasma frequencies missed the measured ones by 13% in the median and were mostly too high, most of all in the magnets Fe and FeSn, at 1.7 and 2.6 times the measured."}, "notes": ["BoltzTraP2 interpolated the bands from 168 irreducible k-points. The sums over the Fermi surface are at 300 K, without spin–orbit coupling. The plasma frequency is Drude's, unscreened. All electrons are taken to have one mean free path λ, which isn't calculated. Correlations that make electrons heavier are left out."], "structure": {"origin_choice": 2, "cell": {"a": 3.554, "c": 9.172}, "sites": [["Hf", "2c", 0.25, 0.25, 0.2116], ["P", "2a", 0.75, 0.25, 0], ["Se", "2c", 0.25, 0.25, 0.6565]], "relaxed_in": "r²SCAN+rVV10", "starting_structure": "a calculated one from the Alexandria database"}, "values": {"plasma_frequency_eV": 4.82, "rms_fermi_velocity_1e5_m_per_s": 8.37, "resistivity_times_mean_free_path_1e-16_ohm_m2": 19.1, "lowest_plasma_frequency_eV": 1.48, "highest_plasma_frequency_eV": 5.81, "resistivity_times_mean_free_path_along_best_axis_1e-16_ohm_m2": 13.2, "resistivity_times_mean_free_path_along_worst_axis_1e-16_ohm_m2": 183}, "ground_state": {"method": "r²SCAN+rVV10", "program": "dft", "energy_above_hull_meV_per_atom": 79, "magnetic_order": "none"}, "notes_on_the_results": {"notes": ["The plasma frequency is 5.81 eV in the ab plane and 1.48 along c, with a root mean square of 4.82. On their own k-mesh, these sums have 0.24 states per eV and atom at the Fermi level.", "The resistivity times λ is 13.2 × 10⁻¹⁶ Ω m² in the ab plane and 183 along c, with a harmonic mean of 19.1."]}, "run_times": {"this_property": ["r²SCAN+rVV10 single point with band energies, 2 runs (6 atoms, 384 k-points): 13 s (bands at 168 k-points) and 19 s (bands at 75 k-points) on 4 vCPUs (Intel Xeon).", "r²SCAN+rVV10 single point with band energies (6 atoms, 384 k-points, bands at 320 k-points): 6 s on 16 vCPUs (AMD EPYC).", "BoltzTraP2, band interpolation and Boltzmann transport, 2 runs (6 atoms, 3 bands): 4 s (168 irreducible k-points) and 5 s (75 irreducible k-points) on 4 vCPUs (AMD EPYC).", "Together these used 4.3 vCPU-minutes."]}}